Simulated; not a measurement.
{"formula": "Gd2Si2O7", "space_group": "Pnma", "property": "Raman spectrum", "method": {"name": "harmonic modes at Γ, from force constants by displacements in r²SCAN, and Raman tensors by perturbation theory in PBEsol, with Placzek's formula for a powder's areas at 532 nm and 300 K, off resonance", "program": "The DFT code, with our own scripts for the modes, their symmetries and their areas", "known_error": "In our tests on 11 magnets with a gap, ten of them with a U, half of 62 measured Raman lines were met within 1.2%, and nine in ten within 3.8%."}, "notes": ["Strongest means of largest area. Widths aren't calculated, and a narrow line may stand taller.", "At third order the DFT code takes a magnet only in a GGA without a U, whose gap is usually far too narrow, and the response may then be several times too large. So the lines' areas, the permittivity and any longitudinal frequency are unsettled, and nothing that rests on them counts as a value.", "Only a few kinds of bond are examined in naming a mode's motion, so it may also stretch others.", "The magnetic order has less symmetry than the atoms, and the modes are averaged over its domains, so any splitting that it causes is left out.", "Scattering by magnons is left out.", "The remaining notes are on the crystal's structure and ground state.", "The gap in r²SCAN is typically 20 to 30% too narrow, by our tests.", "r²SCAN can choose the wrong magnetic order, or give one to a crystal that really has none."], "caution": "Some of these results are doubtful; see the notes after them.", "structure": {"cell": {"a": 13.864, "b": 8.29, "c": 5.066}, "sites": [["Gd", "8d", 0.1255, 0.0082, 0.1617], ["Si", "4c", 0.18, 0.25, 0.6233], ["Si", "4c", 0.461, 0.25, 0.1237], ["O", "4c", 0.0796, 0.25, 0.442], ["O", "4c", 0.1546, 0.25, 0.9328], ["O", "4c", 0.4011, 0.25, 0.8503], ["O", "8d", 0.0471, 0.584, 0.7891], ["O", "8d", 0.2317, 0.0883, 0.5162]], "relaxed_in": "r²SCAN", "starting_structure": "a measured one from the Crystallography Open Database"}, "values": {"lines_allowed_by_symmetry": 66, "strongest_line_cm-1": null, "strongest_line_percent_of_area": null, "strongest_line_efficiency_1e-9_per_cm_per_sr": null, "total_efficiency_1e-9_per_cm_per_sr": null, "lines": [{"frequency_cm-1": 70, "symmetry": "B3g", "area_percent_of_strongest": null, "kinetic_energy_and_motion": "Gd 84%"}, {"frequency_cm-1": 78, "symmetry": "Ag", "area_percent_of_strongest": null, "kinetic_energy_and_motion": "Gd 75%, O 18%"}, {"frequency_cm-1": 79, "symmetry": "B1g", "area_percent_of_strongest": null, "kinetic_energy_and_motion": "Gd 92%"}, {"frequency_cm-1": 88, "symmetry": "B2g", "area_percent_of_strongest": null, "kinetic_energy_and_motion": "Gd 77%"}, {"frequency_cm-1": 101, "symmetry": "B3g", "area_percent_of_strongest": null, "kinetic_energy_and_motion": "Gd 87%"}, {"frequency_cm-1": 114, "symmetry": "B1g", "area_percent_of_strongest": null, "kinetic_energy_and_motion": "Gd 97%"}, {"frequency_cm-1": 119, "symmetry": "B3g", "area_percent_of_strongest": null, "kinetic_energy_and_motion": "Gd 85%"}, {"frequency_cm-1": 123, "symmetry": "B2g", "area_percent_of_strongest": null, "kinetic_energy_and_motion": "Gd 74%, O 19%"}, {"frequency_cm-1": 133, "symmetry": "Ag", "area_percent_of_strongest": null, "kinetic_energy_and_motion": "Gd 83%"}, {"frequency_cm-1": 141, "symmetry": "B1g", "area_percent_of_strongest": null, "kinetic_energy_and_motion": "O 47%, Gd 41%"}, {"frequency_cm-1": 148, "symmetry": "B1g", "area_percent_of_strongest": null, "kinetic_energy_and_motion": "Gd 53%, O 45%"}, {"frequency_cm-1": 157, "symmetry": "B2g", "area_percent_of_strongest": null, "kinetic_energy_and_motion": "Gd 84%"}, {"frequency_cm-1": 157, "symmetry": "Ag", "area_percent_of_strongest": null, "kinetic_energy_and_motion": "Gd 74%, O 20%"}, {"frequency_cm-1": 165, "symmetry": "B3g", "area_percent_of_strongest": null, "kinetic_energy_and_motion": "O 80%, Si 16%"}, {"frequency_cm-1": 177, "symmetry": "Ag", "area_percent_of_strongest": null, "kinetic_energy_and_motion": "O 59%, Gd 28%"}, {"frequency_cm-1": 177, "symmetry": "B1g", "area_percent_of_strongest": null, "kinetic_energy_and_motion": "O 83%, Si 17%"}, {"frequency_cm-1": 187, "symmetry": "B3g", "area_percent_of_strongest": null, "kinetic_energy_and_motion": "O 78%, Gd 18%"}, {"frequency_cm-1": 189, "symmetry": "B2g", "area_percent_of_strongest": null, "kinetic_energy_and_motion": "O 70%, Gd 26%"}, {"frequency_cm-1": 204, "symmetry": "Ag", "area_percent_of_strongest": null, "kinetic_energy_and_motion": "O 70%, Si 16%"}, {"frequency_cm-1": 208, "symmetry": "B2g", "area_percent_of_strongest": null, "kinetic_energy_and_motion": "O 61%, Si 24%"}, {"frequency_cm-1": 211, "symmetry": "Ag", "area_percent_of_strongest": null, "kinetic_energy_and_motion": "O 72%, Si 16%; shifts Si₂O₇ groups"}, {"frequency_cm-1": 226, "symmetry": "B3g", "area_percent_of_strongest": null, "kinetic_energy_and_motion": "O 72%, Si 15%; stretches Gd–O"}, {"frequency_cm-1": 229, "symmetry": "B2g", "area_percent_of_strongest": null, "kinetic_energy_and_motion": "O 68%, Si 24%; shifts Si₂O₇ groups"}, {"frequency_cm-1": 231, "symmetry": "B1g", "area_percent_of_strongest": null, "kinetic_energy_and_motion": "O 89%; bends Si₂O₇ groups"}, {"frequency_cm-1": 235, "symmetry": "Ag", "area_percent_of_strongest": null, "kinetic_energy_and_motion": "O 71%, Si 23%"}, {"frequency_cm-1": 241, "symmetry": "B2g", "area_percent_of_strongest": null, "kinetic_energy_and_motion": "O 73%, Si 21%"}, {"frequency_cm-1": 255, "symmetry": "B1g", "area_percent_of_strongest": null, "kinetic_energy_and_motion": "O 77%; stretches Gd–O"}, {"frequency_cm-1": 263, "symmetry": "B3g", "area_percent_of_strongest": null, "kinetic_energy_and_motion": "O 84%; bends Si₂O₇ groups"}, {"frequency_cm-1": 309, "symmetry": "Ag", "area_percent_of_strongest": null, "kinetic_energy_and_motion": "O 82%; bends Si₂O₇ groups"}, {"frequency_cm-1": 315, "symmetry": "B1g", "area_percent_of_strongest": null, "kinetic_energy_and_motion": "O 82%, Si 18%; stretches Gd–O"}, {"frequency_cm-1": 320, "symmetry": "B2g", "area_percent_of_strongest": null, "kinetic_energy_and_motion": "O 86%; bends Si₂O₇ groups"}, {"frequency_cm-1": 337, "symmetry": "B3g", "area_percent_of_strongest": null, "kinetic_energy_and_motion": "O 91%; stretches Gd–O"}, {"frequency_cm-1": 365, "symmetry": "B2g", "area_percent_of_strongest": null, "kinetic_energy_and_motion": "O 97%; bends Si₂O₇ groups"}, {"frequency_cm-1": 369, "symmetry": "Ag", "area_percent_of_strongest": null, "kinetic_energy_and_motion": "O 92%; bends Si₂O₇ groups"}, {"frequency_cm-1": 371, "symmetry": "Ag", "area_percent_of_strongest": null, "kinetic_energy_and_motion": "O 88%; bends Si₂O₇ groups"}, {"frequency_cm-1": 404, "symmetry": "B1g", "area_percent_of_strongest": null, "kinetic_energy_and_motion": "O 99%; bends Si₂O₇ groups"}, {"frequency_cm-1": 415, "symmetry": "B3g", "area_percent_of_strongest": null, "kinetic_energy_and_motion": "O 95%; bends Si₂O₇ groups"}, {"frequency_cm-1": 416, "symmetry": "B2g", "area_percent_of_strongest": null, "kinetic_energy_and_motion": "O 68%, Si 28%; bends Si₂O₇ groups"}, {"frequency_cm-1": 423, "symmetry": "Ag", "area_percent_of_strongest": null, "kinetic_energy_and_motion": "O 69%, Si 29%; bends Si₂O₇ groups"}, {"frequency_cm-1": 443, "symmetry": "B2g", "area_percent_of_strongest": null, "kinetic_energy_and_motion": "O 71%, Si 28%; bends Si₂O₇ groups"}, {"frequency_cm-1": 452, "symmetry": "B1g", "area_percent_of_strongest": null, "kinetic_energy_and_motion": "O 97%; bends Si₂O₇ groups"}, {"frequency_cm-1": 457, "symmetry": "B3g", "area_percent_of_strongest": null, "kinetic_energy_and_motion": "O 98%; bends Si₂O₇ groups"}, {"frequency_cm-1": 494, "symmetry": "Ag", "area_percent_of_strongest": null, "kinetic_energy_and_motion": "O 71%, Si 29%; bends Si₂O₇ groups"}, {"frequency_cm-1": 501, "symmetry": "B2g", "area_percent_of_strongest": null, "kinetic_energy_and_motion": "O 72%, Si 28%; bends Si₂O₇ groups"}, {"frequency_cm-1": 507, "symmetry": "B1g", "area_percent_of_strongest": null, "kinetic_energy_and_motion": "O 71%, Si 27%; bends Si₂O₇ groups"}, {"frequency_cm-1": 509, "symmetry": "B3g", "area_percent_of_strongest": null, "kinetic_energy_and_motion": "O 68%, Si 31%; bends Si₂O₇ groups"}, {"frequency_cm-1": 513, "symmetry": "Ag", "area_percent_of_strongest": null, "kinetic_energy_and_motion": "O 66%, Si 33%; bends Si₂O₇ groups"}, {"frequency_cm-1": 539, "symmetry": "B2g", "area_percent_of_strongest": null, "kinetic_energy_and_motion": "O 63%, Si 35%; bends Si₂O₇ groups"}, {"frequency_cm-1": 579, "symmetry": "B1g", "area_percent_of_strongest": null, "kinetic_energy_and_motion": "O 89%; bends Si₂O₇ groups"}, {"frequency_cm-1": 594, "symmetry": "B3g", "area_percent_of_strongest": null, "kinetic_energy_and_motion": "O 86%; bends Si₂O₇ groups"}, {"frequency_cm-1": 621, "symmetry": "Ag", "area_percent_of_strongest": null, "kinetic_energy_and_motion": "Si 63%, O 37%; stretches Si–O symmetrically"}, {"frequency_cm-1": 644, "symmetry": "B2g", "area_percent_of_strongest": null, "kinetic_energy_and_motion": "O 54%, Si 45%; stretches Si–O symmetrically"}, {"frequency_cm-1": 840, "symmetry": "Ag", "area_percent_of_strongest": null, "kinetic_energy_and_motion": "O 88%; stretches Si–O"}, {"frequency_cm-1": 849, "symmetry": "B2g", "area_percent_of_strongest": null, "kinetic_energy_and_motion": "O 88%; stretches Si–O"}, {"frequency_cm-1": 899, "symmetry": "Ag", "area_percent_of_strongest": null, "kinetic_energy_and_motion": "O 85%; stretches Si–O symmetrically"}, {"frequency_cm-1": 905, "symmetry": "B2g", "area_percent_of_strongest": null, "kinetic_energy_and_motion": "O 83%, Si 17%; stretches Si–O symmetrically"}, {"frequency_cm-1": 945, "symmetry": "B3g", "area_percent_of_strongest": null, "kinetic_energy_and_motion": "O 57%, Si 43%; stretches Si–O antisymmetrically"}, {"frequency_cm-1": 949, "symmetry": "B2g", "area_percent_of_strongest": null, "kinetic_energy_and_motion": "O 58%, Si 42%; stretches Si–O antisymmetrically"}, {"frequency_cm-1": 950, "symmetry": "Ag", "area_percent_of_strongest": null, "kinetic_energy_and_motion": "O 56%, Si 44%; stretches Si–O antisymmetrically"}, {"frequency_cm-1": 964, "symmetry": "B1g", "area_percent_of_strongest": null, "kinetic_energy_and_motion": "O 56%, Si 44%; stretches Si–O antisymmetrically"}, {"frequency_cm-1": 972, "symmetry": "Ag", "area_percent_of_strongest": null, "kinetic_energy_and_motion": "O 59%, Si 41%; stretches Si–O antisymmetrically"}, {"frequency_cm-1": 1003, "symmetry": "B3g", "area_percent_of_strongest": null, "kinetic_energy_and_motion": "O 56%, Si 44%; stretches Si–O antisymmetrically"}, {"frequency_cm-1": 1003, "symmetry": "B2g", "area_percent_of_strongest": null, "kinetic_energy_and_motion": "O 59%, Si 41%; stretches Si–O antisymmetrically"}, {"frequency_cm-1": 1010, "symmetry": "Ag", "area_percent_of_strongest": null, "kinetic_energy_and_motion": "O 87%; stretches Si–O antisymmetrically"}, {"frequency_cm-1": 1016, "symmetry": "B2g", "area_percent_of_strongest": null, "kinetic_energy_and_motion": "O 87%; stretches Si–O antisymmetrically"}, {"frequency_cm-1": 1040, "symmetry": "B1g", "area_percent_of_strongest": null, "kinetic_energy_and_motion": "O 55%, Si 45%; stretches Si–O antisymmetrically"}], "optical_modes_by_where_symmetry_allows_them": {"Raman": "19Ag + 14B1g + 19B2g + 14B3g", "infrared": "18B1u + 13B2u + 18B3u", "neither Raman nor infrared": "14Au"}, "mean_electronic_permittivity_in_PBEsol": null}, "ground_state": {"method": "r²SCAN", "program": "dft", "energy_above_hull_meV_per_atom": 0, "magnetic_order": "antiferromagnetic", "kind_of_order_is_decided_in_this_method": false}, "notes_on_the_results": {"notes": ["By the unsettled areas, the line of largest area, at 899 cm⁻¹ and of symmetry Ag, has an efficiency of 37.5 × 10⁻⁹ per cm and steradian, and 13% of the area of all the lines. Together, they have 282 × 10⁻⁹ per cm and steradian.", "The line at 235 cm⁻¹ is 77% as strong as the strongest, so the calculation's error could make them change places.", "In the vibration at 899 cm⁻¹, with the largest move of an atom taken as 0.1 Å, the first-order changes of length include −0.06 to +0.11 Å for Si–O (1.61 to 1.68 Å long, and changing most at 1.61) and −0.07 to 0.00 Å for Gd–O (2.26 to 2.54 Å long, and changing most at 2.31).", "A separate calculation of its harmonic spectrum, by frozen waves, found no imaginary mode at its own wavevectors.", "The remaining notes are on the crystal's structure and ground state.", "The crystal's relaxation began in space group Pna2_1 with 44 atoms in the primitive cell, and ended within 0.03 Å of the higher symmetry of space group Pnma.", "The magnetic order is undecided, since the lowest states are too close to rank with confidence."]}, "run_times": {"this_property": ["r²SCAN finite-difference Γ-point phonons with their ground state (44 atoms, 24 k-points, spin-polarised): 1.9 h on 16 vCPUs (AMD EPYC).", "PBEsol single point, 2 runs (44 atoms, spin-polarised): 29 s (24 k-points) and 69 s (72 k-points) on 16 vCPUs (AMD EPYC).", "PBEsol DFPT Raman tensors and χ⁽²⁾ with their ground state (44 atoms, 12 k-points, 48-point k-mesh for the field's response in a reduced basis, spin-polarised): 40 min on 32 vCPUs (AMD EPYC).", "PBEsol single point with band energies, 2 runs (44 atoms, 72 k-points, spin-polarised): 2.0 min (bands at 46 k-points) and 3.3 min (bands at 99 k-points) on 16 vCPUs (AMD EPYC).", "Together these used 53 vCPU-hours."]}}